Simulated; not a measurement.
{"formula": "Ba3Ta2S7", "space_group": "Cmmm", "property": "plasma frequency and Fermi velocity", "method": {"name": "r²SCAN+rVV10", "program": "The DFT code and BoltzTraP2 26.3.1", "known_error": "In our tests on 28 metals, its plasma frequencies missed the measured ones by 13% in the median and were mostly too high, most of all in the magnets Fe and FeSn, at 1.7 and 2.6 times the measured."}, "notes": ["BoltzTraP2 interpolated the bands from 347 irreducible k-points. The sums over the Fermi surface are at 300 K, without spin–orbit coupling. The plasma frequency is Drude's, unscreened. All electrons are taken to have one mean free path λ, which isn't calculated. Correlations that make electrons heavier are left out."], "caution": "The crystal's structure or ground state is in some doubt; see the notes after the results.", "values": {"plasma_frequency_eV": 3.17, "rms_fermi_velocity_1e5_m_per_s": 5.91, "resistivity_times_mean_free_path_1e-16_ohm_m2": 30.7, "lowest_plasma_frequency_eV": 1.34, "highest_plasma_frequency_eV": 3.95, "resistivity_times_mean_free_path_along_best_axis_1e-16_ohm_m2": 21.2, "resistivity_times_mean_free_path_along_worst_axis_1e-16_ohm_m2": 94.9}, "structure": {"cell": {"a": 4.877, "b": 24.931, "c": 4.737}, "sites": [["Ba", "2a", 0, 0, 0], ["Ba", "4i", 0, 0.1835, 0], ["Ta", "4j", 0, 0.4015, 0.5], ["S", "2c", 0.5, 0, 0.5], ["S", "4i", 0, 0.4012, 0], ["S", "4j", 0, 0.0956, 0.5], ["S", "4j", 0, 0.3016, 0.5]], "relaxed_in": "r²SCAN+rVV10", "starting_structure": "a calculated one from the Alexandria database"}, "ground_state": {"method": "r²SCAN+rVV10", "program": "dft", "energy_above_hull_meV_per_atom": 93, "magnetic_order": "none"}, "notes_on_the_results": {"notes": ["The plasma frequency is 3.95 eV along c, 3.58 along a and 1.34 along b, with a root mean square of 3.17. On their own k-mesh, these sums have 0.27 states per eV and atom at the Fermi level.", "The resistivity times λ is 21.2 × 10⁻¹⁶ Ω m² along c, 25.1 along a and 94.9 along b, with a harmonic mean of 30.7.", "The remaining notes are on the crystal's structure and ground state.", "Another structure of this formula, one from Alexandria in space group I4/mmm, lies 62 meV per atom below the crystal."]}, "run_times": {"this_property": ["r²SCAN+rVV10 single point with band energies, 5 runs (12 atoms, 168 k-points): from 11 s (bands at 320 k-points) to 25 s (bands at 347 k-points) on 16 vCPUs, summing to 75 s.", "BoltzTraP2, band interpolation and Boltzmann transport, 3 runs (12 atoms): from 3 s (4 bands, 60 irreducible k-points) to 6 s (5 bands, 347 irreducible k-points) on 4 vCPUs (AMD EPYC), summing to 12 s.", "Together these used 21 vCPU-minutes."]}}